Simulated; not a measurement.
{"formula": "YSc2", "space_group": "C2/m", "property": "altermagnetism and spin splitting", "method": {"name": "r²SCAN", "program": "dft", "known_error": "Its classing of a given order agreed with a second analysis for all 137 antiferromagnets in our tests, so it is as sure as the calculated order and structure."}, "notes": ["These values belong to the calculated collinear order, which may well not be the real one, and another order would have others.", "The remaining notes are on the crystal's structure and ground state.", "r²SCAN can give a metal moments that are too large, or that the real one lacks, and can choose the wrong order."], "values": {"is_altermagnet": false, "largest_spin_moment_within_a_sphere_μB": 0.29}, "structure": {"cell": {"a": 12.384, "b": 3.439, "c": 8.072, "beta": 104.71}, "sites": [["Y", "4i", 0.1854, 0, 0.143], ["Sc", "4i", 0.1338, 0, 0.5276], ["Sc", "4i", 0.4688, 0, 0.2076]], "relaxed_in": "r²SCAN", "starting_structure": "a calculated one from the Alexandria database"}, "ground_state": {"method": "r²SCAN", "program": "dft", "energy_above_hull_meV_per_atom": 38, "magnetic_order": "antiferromagnetic"}, "notes_on_the_results": {"notes": ["In the calculated order, spins are opposed in all of the Sc1–Sc1 pairs at 3.23 Å and in none of the Sc1–Sc2 pairs at 3.24 Å. An element's sites are numbered as they come in the structure. The real crystal's pattern can be another.", "It isn't an altermagnet, since a translation takes one spin's atoms to the other's, which makes the two spins' bands the same at every k-point. None of the orders that were searched is one."]}}